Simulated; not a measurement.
{"formula": "Sc3IrGa2", "space_group": "P4/mmm", "property": "surface energy and work function", "of": {"face": "(1 0 0)", "terminations": ["3 Sc, with IrGa2 at 1.65 Å beneath it as cut", "IrGa2, with 3 Sc at 1.65 Å beneath it as cut"]}, "method": {"name": "r²SCAN on a slab", "program": "dft", "known_error": "In our r²SCAN tests, work functions were 0.2 eV too low on average and up to 0.7 (37 faces of 16 crystals), and five elements' mean surface energies within 21% of measurement; compounds' are untested."}, "notes": ["The surface stress is rough: in our test on one face of a metal, it went from 0.8 to 1.9 N/m with the mesh and the thickness.", "The cut breaks 24.6 Sc–Ga (2.89 Å), 12.3 Sc–Ir (2.80 Å), 9.2 Sc–Sc (3.31 Å) and 6.1 Ga–Ga (3.31 Å) bonds per nm², for the two new faces together.", "The slab's two sides differ, so its energy and stress are their means, and any pair of numbers is in the order of the terminations.", "The slab is bare and stoichiometric. A learned potential (PET-OMat) chose its cut and starting positions, from which r²SCAN relaxed it, with its middle held. A reconstruction may have been missed, and no other thickness was tried.", "The values leave out spin–orbit coupling."], "caution": "Some of these results are doubtful; see the notes after them.", "values": {"mean_surface_energy_J_per_m2": 1.87, "work_function_eV": [3.73, 4.38], "mean_tensile_surface_stress_averaged_over_directions_N_per_m": 0.7, "outer_atoms_move_out_from_slab_middle_A": [{"Sc": -0.08}, {"Ir": -0.47, "Ga": 0.04}]}, "structure": {"cell": {"a": 3.308, "c": 9.836}, "sites": [["Sc", "1a", 0, 0, 0], ["Sc", "2g", 0, 0, 0.3438], ["Ir", "1d", 0.5, 0.5, 0.5], ["Ga", "2h", 0.5, 0.5, 0.172]], "relaxed_in": "r²SCAN", "starting_structure": "a calculated one from the Alexandria database", "slab": {"atoms": 30, "thickness_A": 16.5, "surface_cell": {"a": 3.31, "b": 9.84, "gamma": 90.0}}}, "ground_state": {"method": "r²SCAN", "program": "dft", "energy_above_hull_meV_per_atom": 22, "magnetic_order": "none"}, "notes_on_the_results": {"notes": ["Another cut of this face, which the learned potential puts about as low or lower, wasn't calculated to the end or failed a check."]}, "run_times": {"this_property": ["The learned potential PET-OMat, first guess at the structure, which DFT may not use (6 atoms): 10 s on 4 vCPUs (AMD EPYC).", "The learned potential PET-OMat, screening and relaxations of candidate slabs, 4 runs (at most 112 atoms): from 19 s (1 face) to 4.4 min (14 faces) on 16 vCPUs (AMD EPYC), summing to 7.0 min.", "r²SCAN relaxation in a fixed cell, 4 runs (cell with vacuum): from 17 s (12 atoms, 121 k-points, 4 steps) to 2.8 min (60 atoms, 22 k-points, 8 steps) on 16 vCPUs (Intel Xeon), summing to 5.4 min.", "r²SCAN single point, 4 runs: from 23 s (6 atoms, 2,023 k-points) to 80 s (12 atoms, 289 k-points, cell with vacuum) on 4 vCPUs (Intel Xeon), summing to 3.5 min.", "r²SCAN single point, 4 runs: from 21 s (12 atoms, 1,020 k-points) to 1.9 min (30 atoms, 102 k-points, cell with vacuum) on 16 vCPUs (Intel Xeon), summing to 4.7 min.", "Together these used 4.8 vCPU-hours.", "These runs were for 4 cuts of its faces together."]}}